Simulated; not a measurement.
{"formula": "LiLa2OsO6", "space_group": "P2_1/c", "property": "lattice thermal conductivity", "of": {"temperature_K": 600}, "method": {"name": "the phonons' Boltzmann equation with three-phonon, four-phonon and isotope scattering but none by spins, and wave-like tunnelling between branches, on forces from r²SCAN", "program": "The DFT code, phono3py 4.13 and FourPhonon 1.3, with our own scripts for the force constants", "known_error": "In our tests near 300 K, some in PBEsol, crystals that were too anharmonic for this method or had imaginary modes came out at 0.3 to 4 times the measured value."}, "notes": ["The crystal is taken as perfectly ordered, and any mixing of its elements on one kind of site, as in a solid solution, would usually lower the conductivity, and greatly if their masses differ widely.", "Wavevectors q are in the reciprocal axes of the conventional cell.", "The values leave out spin–orbit coupling.", "The remaining notes are on the crystal's structure and ground state.", "With spin–orbit coupling a gap in r²SCAN is usually too narrow, so it needn't be nearer the real one than the gap without.", "The magnetic orders were compared without spin–orbit coupling, which is strong on Os, and can change which is lowest.", "r²SCAN can choose the wrong magnetic order, or give one to a crystal that really has none."], "caution": "Some of these results are doubtful; see the notes after them.", "values": {"conductivity_W_per_m_K": null}, "structure": {"cell": {"a": 5.562, "b": 5.674, "c": 9.628, "beta": 125.14}, "sites": [["Li", "2a", 0, 0, 0], ["La", "4e", 0.2396, 0.0479, 0.7489], ["Os", "2d", 0.5, 0, 0.5], ["O", "4e", 0.1745, 0.1979, 0.4578], ["O", "4e", 0.2596, 0.7179, 0.455], ["O", "4e", 0.3399, 0.0208, 0.2578]], "relaxed_in": "r²SCAN", "starting_structure": "a calculated one from the Materials Project"}, "ground_state": {"method": "r²SCAN", "program": "dft", "energy_above_hull_meV_per_atom": 0, "magnetic_order": "antiferromagnetic"}, "notes_on_the_results": {"notes": ["The conductivity isn't settled, since at 600 K the calculated widths of its phonons are on average 8.3% of their frequencies, and we trust this perturbation theory only up to 8%. The fitted force constants give no imaginary phonon.", "The solution itself came to 1.84 W/(m K), as a mean over directions. That and the figures below may be far off, and count as no values. In our tests, crystals that were too anharmonic mostly came out at 0.4 to 0.9 times their measured conductivities, but CuI at 4 times. The force constants were fitted to the forces in 36 randomly displaced supercells, with Born charges found by perturbation theory with PBEsol+U, on the crystal as relaxed in that, with a U of 2.5 eV on Os.", "By direction, the solution came to 1.94 W/(m K) along a, 1.45 along b and 1.97 along c, and its principal values are 1.45, 1.90 and 2.17. The lowest lies along b.", "The forces are those of the antiferromagnetic state that was calculated, at 0 K. Its spins then have less symmetry than the crystal, so the fit averages the force constants over their domains, and misses the harmonic forces by 0.3%. Heat that the spins carry is left out, and so is their scattering of phonons. That scattering would lower the lattice's part, above all where the spins are disordered. In our test at 300 K, MnF₂, MnO and MnTe, and NiO and Fe₂O₃ with a U, came out at 0.7 to 1.4 times their measured conductivities, but Cr₂O₃ at 3.4 times.", "The heat capacity is 3.13 MJ/(m³ K). In displacements as large as classical thermal motion's, the cubic forces are 23% of the harmonic ones. The strongest bonds set that figure, which says little of a loosely held atom. Over all the modes, most of which carry little heat, the phonons' widths are on average 8.3% of their frequencies. Four-phonon collisions make 10% of the scattering of those that carry the heat.", "Half of the heat is carried by phonons below 48 cm⁻¹, and nine tenths below 142, in a spectrum that reaches 706. Half is carried by free paths of over 17 nm, in modes that hold 0.50% of the heat capacity. Half is carried by phonons that are faster than 2.6 km/s, and half by those that live longer than 5.0 ps. These medians follow whichever modes still carry the heat, so more scattering can raise them.", "By frequency, in steps of 50 cm⁻¹ from zero, the shares of the heat are 52, 32, 6, 1, 0, 0, 1, 1, 0 and 1%, with 5% above 500. By branch, counted from the lowest at each wavevector, the first 6 carry 23, 30, 24, 3, 2 and 1%, and the other 54 together 16%.", "These are the 8 modes with the largest shares of the heat on this mesh of 315 wavevectors, each with its number of equivalent wavevectors, its frequency, speed and lifetime, and their joint share: branch 3 at q = (1/9, 0, 0), ×2, 42 cm⁻¹, 4.9 km/s, 11 ps, 3.8%; branch 3 at q = (1/9, 0, −1/5), ×2, 39 cm⁻¹, 4.9 km/s, 12 ps, 3.8%; branch 3 at q = (0, 0, 1/5), ×2, 42 cm⁻¹, 4.8 km/s, 9.7 ps, 3.2%; branch 2 at q = (0, 1/7, 0), ×2, 26 cm⁻¹, 3.0 km/s, 22 ps, 3.2%; branch 2 at q = (0, 0, 1/5), ×2, 27 cm⁻¹, 3.0 km/s, 23 ps, 3.0%; branch 1 at q = (0, 0, 1/5), ×2, 25 cm⁻¹, 2.9 km/s, 20 ps, 2.4%; branch 3 at q = (1/9, 1/7, −1/5), ×4, 53 cm⁻¹, 4.4 km/s, 4.5 ps, 2.2%; branch 3 at q = (0, 1/7, 1/5), ×4, 57 cm⁻¹, 4.2 km/s, 5.0 ps, 2.2%. The modes nearest Γ also stand for the longer waves that the mesh misses, so their shares, and those of the lowest frequencies, depend on the mesh.", "It would be 9% higher without four-phonon scattering, the same with one isotope of each element, and the same by relaxation times, which treat every collision as resisting the flow. Tunnelling between modes gives 28% of it, or 0.52 W/(m K), which is left out of the shares of the heat above. Our own correction for the longest sound waves, which phono3py's mesh samples poorly, gives 13% of the conductivity. In grains of 100 nm, whose walls scatter every phonon, it is 1.59 W/(m K), or 86% as much. That includes 0.52 W/(m K) of tunnelling, which was calculated again with the walls' scattering added to the modes' widths. Of the heat in those grains, tunnelling aside, half is carried below 53 cm⁻¹ and nine tenths below 219, and the lowest three branches carry 72%. With tunnelling, the conductivity within such a grain is 1.67 W/(m K) along a, 1.30 along b and 1.68 along c. Tunnelling isn't calculated again for the mean values without four-phonon scattering and with one isotope of each element, but is held at 0.52 W/(m K).", "By the fitted force constants, the lowest optical mode at Γ is 72 cm⁻¹, with 73% of its kinetic energy on La and 19% on Os; and the lowest mode of the waves that double the cell, at q = (1/2, 1/2, 1/2), is 58 cm⁻¹, with 74% of its kinetic energy on La and 17% on Os. A mode can be low because its atoms are heavy, so these shares needn't show which atom is held most loosely.", "At 600 K its phonons are strongly damped. Heat then also shifts their frequencies, which is left out, and can change the value by a third or more.", "A separate calculation of its harmonic spectrum, by frozen waves, found no imaginary mode at its own wavevectors.", "The remaining notes are on the crystal's structure and ground state.", "The ground state's band edges weren't searched for again with spin–orbit coupling, so its gap with that may be too wide.", "Without a U, the gap in r²SCAN of a compound with moments on an open d shell can be several times too narrow."]}, "run_times": {"this_property": ["Drawing of randomly displaced supercells: 3 s on 4 vCPUs (AMD EPYC).", "r²SCAN single point, 19 runs (spin-polarised): from 31 s (120 atoms, 4 k-points) to 7.2 min (200 atoms, 2×2×2 k-mesh) on 16 vCPUs, summing to 36 min.", "r²SCAN single point, 6 runs (spin-polarised): from 4 s (200 atoms, 2 k-points) to 5 s (200 atoms, 4 k-points) on one H100 GPU, summing to 27 s.", "r²SCAN single point, 15 runs (spin-polarised): from 83 s (120 atoms, 4 k-points) to 6.1 min (160 atoms, 4 k-points) on 4 vCPUs, summing to 48 min.", "PBEsol+U single point, 2 runs (40 atoms, spin-polarised): 31 s (16 k-points) and 98 s (90 k-points) on 4 vCPUs.", "PBEsol+U relaxation (40 atoms, 16 k-points, spin-polarised, 6 steps): 14 s on 16 vCPUs (AMD EPYC).", "PBEsol+U single point with band energies, 2 runs (40 atoms, 90 k-points, spin-polarised): 55 s (bands at 34 k-points) and 62 s (bands at 89 k-points) on 16 vCPUs (AMD EPYC).", "PBEsol+U single point with band energies (40 atoms, 90 k-points, bands at 15 k-points, spin-polarised): 1.9 min on 4 vCPUs (Intel Xeon 6975P-C).", "PBEsol+U DFPT permittivity and Born charges with their ground state (40 atoms, 48 k-points, 4×4×4 k-mesh for the field's response in a reduced basis, spin-polarised): 7.7 min on one H100 GPU.", "phono3py and FourPhonon, phonon Boltzmann transport with three-phonon scattering and randomly sampled four-phonon processes, after a fit of force constants to given forces (20 atoms, 315 three-phonon q-points): 8.3 min on 16 vCPUs (AMD EPYC).", "Together these used 16 vCPU-hours and 8.2 min of an H100."]}}